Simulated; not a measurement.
{"formula": "BaTi2P2O", "space_group": "P4/mmm", "property": "magnetic ground state among collinear orders", "method": {"name": "r²SCAN", "program": "dft", "known_error": "On metals with no moment on V to Ni or in an f shell in our tests, it told rightly whether a magnet has a net moment or is an antiferromagnet in 4 of 7, gave moments to 7 of 18 that have no magnetic order, and made weak magnets' moments several times too large. Its competing phases and elements may have used any of our builds. Put on one zero, their energies agreed within 0.13 meV per atom in nine of ten, but about one magnetic run in fifty ended in another state."}, "notes": ["The moments are spins alone, and a site's is that within a sphere whose radius is about 0.4 of its atom's shortest bond."], "caution": "Some of these results are doubtful; see the notes after them.", "values": {"magnetic_order": "antiferromagnetic", "kind_of_order_is_decided_in_this_method": true, "net_moment_μB_per_formula_unit": 0.0, "site_moments_μB": {"Ti": [0.39, -0.39], "P": [0.03, -0.03, 0.0]}, "list_of_orders": [{"order": "the ground state's order (spins opposed in half of the Ti–Ti pairs at 2.83 Å, half at 4.00 Å and all at 7.13 Å)", "energy_meV_per_magnetic_atom": -16.9}, {"order": "spins opposed in half of the Ti–Ti pairs at 4.00 Å and none at 7.13 Å (0.5 μB on only half of the Ti)", "energy_meV_per_magnetic_atom": -10.2}, {"order": "spins opposed in none of the Ti–Ti pairs at 2.83 Å, none at 4.00 Å and all at 7.13 Å", "energy_meV_per_magnetic_atom": -3.8}, {"order": "parallel spins", "energy_meV_per_magnetic_atom": 0}]}, "structure": {"cell": {"a": 4.003, "c": 7.136}, "sites": [["Ba", "1a", 0, 0, 0], ["Ti", "2e", 0, 0.5, 0.5], ["P", "2h", 0.5, 0.5, 0.2645], ["O", "1b", 0, 0, 0.5]], "relaxed_in": "r²SCAN", "starting_structure": "a calculated one from the Alexandria database"}, "ground_state": {"method": "r²SCAN", "program": "dft", "energy_above_hull_meV_per_atom": 46}, "notes_on_the_results": {"notes": ["By their coarse meshes of k-points, the list's energies can be several meV off.", "Spins are opposed in half of the Ti–Ti pairs at 2.83 Å and in half at 4.00 Å. The pairs that O bridges at over 140° are Ti–O–Ti at 4.00 Å (180°), all opposed. DFT often gives a metal weak moments that the real one lacks, so this one's may not be real.", "This is the lowest state found from nine collinear starts. The list's distances and energies, per Ti, are from rougher runs with fewer k-points, on the structure relaxed from parallel spins. With the two compared states relaxed and with the full k-points, this state lies 19.4 meV per Ti below parallel spins. The list leaves out the state without moments, which lies at +6.3.", "In its magnetic order, a distortion shifts atoms by up to 0.02 Å, which is averaged out in the structure that is given."]}}